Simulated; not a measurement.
{"property": "core-level binding energies and their shifts (XPS)", "surface": "β-Si₃N₄(0001) with 6.0 NH₂ and 6.0 NH per nm²", "species": "SiPh(OMe)3 (trimethoxy(phenyl)silane), adsorbed whole. No atom of it is within bonding distance of the surface. It accepts 2 hydrogen bonds.", "structure_from": "r²SCAN+rVV10 in our DFT code relaxed it, after a search with a learned potential. It's the lowest structure found in which the adsorbate stays whole, and its reactions, which may lead lower, weren't searched for. In that functional it lies at -0.79 eV from the clean slab and the free adsorbate.", "series": ["Core levels after adsorption of SiPh(OMe)3 on the metals, nitrides and oxides that meet in selective deposition, changing the surface"], "slab": "The slab was cut from the bulk crystal, with five atomic planes. Its lowest layers are held at the bulk's places, and their cut bonds are capped with H. Its top was annealed with the learned potential PET-MAD-S 1.6, and r²SCAN+rVV10 then chose among several forms. Here its cell has 46 Si, 69 N, 59 H, 9 C and 3 O in all, on 1.50 nm², which makes 0.67 of the added species per nm². The crystal's own narrow channels run straight through the slab, to its held back.", "definition": "A binding energy is the energy that takes one electron out of that atom's core shell, with the other electrons relaxed and the nuclei held, as in the main line of an X-ray photoelectron spectrum (XPS). It counts from the clean face's vacuum level, with the substrate's own lines held where they are on the clean face, as spectra are aligned in practice. A measured spectrum counts from the sample's Fermi level, and so lies several eV lower, so it's the distances between the lines here, the substrate's included, that compare with one. A shift is this line less the other, so that a positive one is a higher binding energy. Its initial-state part is the change in the depth of the shell's Kohn–Sham level without a hole, and its final-state part is the rest, which is negative where the hole is better screened. Satellites, multiplets and vibrations are left out.", "method": "Plane-wave PAW DFT in VASP 6.6.1, in r²SCAN, HSE06 and PBEsol, all on that one structure, with a cutoff of 450 eV, real-space projectors, Gaussian smearing of 0.05 eV, the Γ point, and the Coulomb kernel cut off across the vacuum. The PAW files are Si_GW, N_GW, H, C and O. Each energy is the difference of two self-consistent total energies, with and without the hole (ΔSCF). The hole is spherical and has no spin, and the rest of the core is frozen. The runs have no spin. The electron leaves the slab. Our own classical correction turns the thin slab, with a hole in every cell, into a thick solid with one hole. It treats the hole as a charge in a layered dielectric (after Komsa and Pasquarello, Phys. Rev. Lett. 110, 095505, 2013), whose permittivity is the slab's own answer to a field in r²SCAN. With a hole the bands' fillings are held, with few or no empty bands, so VASP's warnings of too few bands and of their order are expected. The energy is minimised until a step gains under 3 meV, or for at most 16 steps (twice, if those still gain over 30), in PBEsol from the ground state's orbitals, and then in each other functional from the last one's. That aims at the state which grows out of the ground state, though where the hole pulls an empty level down, electrons can drift into it. Charges are Bader's, from critic2, and count the hole's own. They're only a rough guide to a shift, since a hole makes its atom's basin swell, and the border between two atoms of one element moves easily. So a species' gain of Bader electrons overstates what the hole draws from the slab, most of all where its atom is bonded to the surface. A bond here is a distance within about 0.4 Å of the sum of two covalent radii.", "scale": "The calculation gives only differences, so each functional is made to match one measured line of each element, which no shift depends on: Si 2p3/2 at 107.1 eV in SiH4 gas (our estimate from the 107.3 eV that Ozaki et al., 2016 give for Si 2p, which we take for the doublet's centre); O 1s at 539.9 eV in H2O gas (as given by Ozaki et al., 2016); C 1s at 290.84 eV in CH4 gas (as given by Wang and Chong, 2025); N 1s at 405.52 eV in NH3 gas (as given by Jana and Herbert, 2023).", "known_errors": "Our lab check was on OH, water and small molecules on oxides, half of them on TiO₂. r²SCAN missed 14 measured shifts between two lines of one element in one sample by 0.30 eV on average, or 11% of their mean size (HSE06 by 0.31 eV and PBEsol by 0.29 eV), and by 1.1 at most, and had the right sign in 14 of the 14 of 0.2 eV or more. It missed 4 distances between lines of unlike elements by 0.34 eV on average, or 0.16% (HSE06 by 0.26 eV and PBEsol by 0.53 eV), and by 0.5 at most. That met our own marks. It had no case like this one, with such a species on this sort of substrate, so these values' errors may be larger. On the molecules by which we chose the PAW files, r²SCAN's shifts differed on average from those of all-electron PySCF, whose whole core relaxes, by 0.18 eV for Si (7%; 6 molecules; 0.11 eV in the final-state part alone), 0.03 eV for O (2%; 8 molecules; 0.05 eV in the final-state part alone), 0.05 eV for C (1%; 10 molecules; 0.03 eV in the final-state part alone) and 0.04 eV for N (1%; 8 molecules; 0.02 eV in the final-state part alone). In tests on a few insulators and semiconductors, a line moved by 0.03 eV on average and 0.16 at most with the holes twice as far apart, at the same coverage (21 holes, in PBEsol); by 0.03 eV on average and 0.10 at most with a thicker slab (9 holes, in PBEsol); by 0.01 eV on average and 0.08 at most with a finer k-mesh (15 holes, in PBEsol); by 0.03 eV on average and 0.13 at most with a cutoff of 600 eV and exact projectors (9 holes, in r²SCAN). Between our thin slabs of one compound, the distance of the substrate's own lines from each other varies by up to about 0.4 eV (0.7 in SrTiO₃). No shift of a surface species from a free molecule was checked against measurements, and such a one also has the error of the face's vacuum level. The lines are for this coverage, and include the field of the species in the other cells. In three PBEsol tests outside metals, a quarter of the coverage moved a line by 0.14 to 0.37 eV, or 14 to 27% of the species' change to the vacuum level. A line also depends on its structure: bonds 0.02 Å shorter moved one molecule's Hf 4f by 0.22 eV.", "substrate": {"about": "Its own lines are of a hole on one atom near the clean slab's middle, which is only 4 Å under its outermost atoms, moved by their initial-state shifts to the mean of that element's atoms there.", "binding_energy_eV": {"Si 2p3/2": {"r²SCAN": 104.67, "HSE06": 104.68, "PBEsol": 104.55}, "N 1s": {"r²SCAN": 400.42, "HSE06": 400.44, "PBEsol": 400.55}}, "standard_deviation_of_those_atoms'_levels_in_r²SCAN_eV": {"Si": 0.05, "N": 0.1}, "electronic_permittivity_in_the_slab's_middle_in_r²SCAN": 4.1, "change_of_the_vacuum_level_from_the_clean_face's_in_r²SCAN_eV": -0.19}, "lines": [{"line": "Si 2p3/2", "atom": "Si1", "which_is": "Si in SiPh(OMe)3 (which has no bond to the surface), bonded to 3 O and C", "atoms_like_it_with_itself": 1, "bond_lengths_ang": {"O": [1.63, 1.63, 1.63], "C": [1.85]}, "height_over_the_clean_face's_outermost_heavy_atom_ang": 3.5, "binding_energy_eV": {"r²SCAN": 106.59, "HSE06": 106.64, "PBEsol": 106.45}, "shifts": [{"from": "the substrate's own line", "eV": {"r²SCAN": 1.92, "HSE06": 1.96, "PBEsol": 1.9}, "initial-state_part_in_r²SCAN_eV": 1.13, "final-state_part_in_r²SCAN_eV": 0.79}, {"from": "free SiPh(OMe)3's Si bonded to 3 O and C", "eV": {"r²SCAN": -0.53, "HSE06": -0.53, "PBEsol": -0.57}, "initial-state_part_in_r²SCAN_eV": 0.22, "final-state_part_in_r²SCAN_eV": -0.75}], "in_r²SCAN": {"bader_charge_without_and_with_the_hole_e": [3.1, 2.97], "species'_gain_of_bader_electrons_with_the_hole": 0.06, "correction_for_the_hole's_images_already_included_eV": 2.64}}, {"line": "O 1s", "atom": "O2", "which_is": "O in SiPh(OMe)3 (which has no bond to the surface), bonded to C and Si", "atoms_like_it_with_itself": 3, "bond_lengths_ang": {"C": [1.42], "Si": [1.63]}, "hydrogen_bonds": ["accepted from N, 2.07 Å from the H"], "height_over_the_clean_face's_outermost_heavy_atom_ang": 2.5, "binding_energy_eV": {"r²SCAN": 537.04, "HSE06": 537.01, "PBEsol": 537.11}, "shifts": [{"from": "free SiPh(OMe)3's O bonded to C and Si", "eV": {"r²SCAN": -0.75, "HSE06": -0.77, "PBEsol": -0.78}, "initial-state_part_in_r²SCAN_eV": 0.24, "final-state_part_in_r²SCAN_eV": -0.99}], "in_r²SCAN": {"bader_charge_without_and_with_the_hole_e": [-1.39, -0.79], "species'_gain_of_bader_electrons_with_the_hole": 0.05, "correction_for_the_hole's_images_already_included_eV": 2.55}}, {"line": "C 1s", "atom": "C3", "which_is": "C in SiPh(OMe)3 (which has no bond to the surface), bonded to 3 H and O", "atoms_like_it_with_itself": 3, "bond_lengths_ang": {"H": [1.09, 1.09, 1.09], "O": [1.43]}, "height_over_the_clean_face's_outermost_heavy_atom_ang": 2.8, "binding_energy_eV": {"r²SCAN": 291.28, "HSE06": 291.3, "PBEsol": 291.17}, "shifts": [{"from": "free SiPh(OMe)3's C bonded to 3 H and O", "eV": {"r²SCAN": -0.86, "HSE06": -0.85, "PBEsol": -0.91}, "initial-state_part_in_r²SCAN_eV": 0.04, "final-state_part_in_r²SCAN_eV": -0.9}], "in_r²SCAN": {"bader_charge_without_and_with_the_hole_e": [0.49, -0.57], "species'_gain_of_bader_electrons_with_the_hole": 0.05, "range_of_the_like_atoms'_initial-state_shifts_from_this_one_eV": [0.0, 0.19], "correction_for_the_hole's_images_already_included_eV": 2.56}}, {"line": "C 1s", "atom": "C4", "which_is": "C in SiPh(OMe)3 (which has no bond to the surface), bonded to 2 C and Si", "atoms_like_it_with_itself": 1, "bond_lengths_ang": {"C": [1.4, 1.4], "Si": [1.85]}, "height_over_the_clean_face's_outermost_heavy_atom_ang": 3.4, "doubt": "Its energy was slow to settle, probably as electrons drifted into a level that the hole pulls down. So every functional's value may include some or all of that transfer, and a measured line may be split, or lie higher. ", "binding_energy_eV": {"r²SCAN": 288.88, "HSE06": 288.98, "PBEsol": 289.01}, "shifts": [{"from": "free SiPh(OMe)3's C bonded to 2 C and Si", "eV": {"r²SCAN": -0.72, "HSE06": -0.71, "PBEsol": -0.77}, "initial-state_part_in_r²SCAN_eV": 0.08, "final-state_part_in_r²SCAN_eV": -0.8}], "in_r²SCAN": {"bader_charge_without_and_with_the_hole_e": [-0.75, -1.5], "species'_gain_of_bader_electrons_with_the_hole": 0.08, "correction_for_the_hole's_images_already_included_eV": 2.61}}, {"line": "C 1s", "atom": "C5", "which_is": "C in SiPh(OMe)3 (which has no bond to the surface), bonded to H and 2 C", "atoms_like_it_with_itself": 5, "bond_lengths_ang": {"H": [1.08], "C": [1.39, 1.39]}, "height_over_the_clean_face's_outermost_heavy_atom_ang": 4.1, "doubt": "Its energy was slow to settle, probably as electrons drifted into a level that the hole pulls down. So every functional's value may include some or all of that transfer, and a measured line may be split, or lie higher. ", "binding_energy_eV": {"r²SCAN": 289.4, "HSE06": 289.48, "PBEsol": 289.44}, "shifts": [{"from": "free SiPh(OMe)3's C bonded to H and 2 C (the mean of 5 such atoms, at 290.14 eV in r²SCAN, which lie from 290.06 to 290.19)", "eV": {"r²SCAN": -0.74, "HSE06": -0.72, "PBEsol": -0.78}, "initial-state_part_in_r²SCAN_eV": 0.02, "final-state_part_in_r²SCAN_eV": -0.76}], "in_r²SCAN": {"bader_charge_without_and_with_the_hole_e": [-0.04, -1.25], "species'_gain_of_bader_electrons_with_the_hole": 0.09, "range_of_the_like_atoms'_initial-state_shifts_from_this_one_eV": [-0.19, 0.1], "correction_for_the_hole's_images_already_included_eV": 2.63}}], "agreement_of_the_functionals": {"shifts_whose_sign_they_agree_on": 6, "shifts_whose_sign_they_disagree_on": 0, "their_mean_span": "0.05 eV, or 6% of the shifts' mean size"}, "clean_face's_top_atoms'_binding_energies_in_r²SCAN_eV": ["Si bonded to 4 N, 1.4 Å deep: 104.83", "Si bonded to 4 N, 2.9 Å deep: 104.71"], "structure": {"about": "In Å, with z along the outward normal. The atoms with lines are numbered, and the rest of the species and the slab's nearest atoms follow.", "cell_ang": [[13.158, 0.0, 0.0], [-6.579, 11.395, 0.0], [0.0, 0.0, 26.0]], "atoms": ["Si1 0.00 0.00 0.00", "O2 0.55 -1.16 -1.00", "C3 -2.52 -0.64 -0.65", "C4 1.03 1.53 -0.07", "C5 3.10 2.65 0.57", "C 0.76 2.60 -0.93", "C 1.64 3.66 -1.05", "C 2.80 3.69 -0.30", "C 2.22 1.58 0.68", "H -0.15 2.58 -1.53", "H 1.42 4.46 -1.76", "H 3.49 4.53 -0.39", "H 4.01 2.67 1.16", "H 2.46 0.76 1.36", "C -0.36 0.05 2.66", "O 0.04 -0.66 1.50", "H 0.03 1.08 2.66", "H -1.46 0.10 2.72", "H 0.02 -0.47 3.53", "O -1.50 0.36 -0.51", "H -3.44 -0.15 -0.94", "H -2.66 -1.18 0.29", "H -2.25 -1.35 -1.44", "C 1.82 -1.80 -0.88", "H 2.63 -1.08 -1.04", "H 1.93 -2.26 0.10", "H 1.88 -2.58 -1.65", "H -0.30 -2.08 -2.65", "H -1.85 0.93 -2.62", "H -0.74 4.00 -3.41", "H -0.63 5.47 -2.63", "H 3.56 -1.95 -3.39", "H 1.41 0.59 -2.65", "H 4.71 4.64 -2.64", "N -0.43 4.96 -3.49", "H 1.63 -2.20 -4.31", "H 1.65 5.40 -4.29", "H -3.75 -2.68 -3.37", "H 0.46 2.45 -4.30", "H 3.57 5.64 -3.34", "N -0.40 -2.63 -3.49", "H -2.99 -0.91 -4.29", "N 4.22 -2.70 -3.49", "H 4.74 -2.86 -2.63", "N -2.34 1.10 -3.49", "H -3.02 1.85 -3.38", "N 4.22 4.88 -3.49", "H 2.82 1.13 -3.35", "H -0.71 -3.57 -3.32", "N 1.85 0.91 -3.50", "N -0.31 2.51 -4.98"]}, "run_times": ["the ground state of a slab in VASP, in PBEsol and then r²SCAN and then HSE06, with its answer to a field (186 atoms): 1,786 s on 16 vCPUs (AMD EPYC).", "a core hole of a slab in VASP, in PBEsol and then r²SCAN and then HSE06, 5 runs (186 atoms): 747 to 1,182 s each on 16 vCPUs (AMD EPYC, Intel Xeon)."]}